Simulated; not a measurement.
{"formula": "Sr2NiF6", "space_group": "P4_2/mnm", "property": "refractive index and optical absorption", "method": {"name": "r²SCAN+U by independent particles, moved to HSE06's gap, without excitons, local fields, phonons or spin–orbit coupling", "program": "dft", "known_error": "We have no test on magnets, and in our tests on 54 other crystals with direct gaps over 1.2 eV, it missed the refractive index measured below the gap by 3% on average."}, "notes": ["In a magnet one shift for all transitions is crude, and those within an ion's own shell, which colour many such crystals, are missing.", "The onsets share the error of HSE06's gap. In our tests on 44 magnetic insulators of 3d metals, HSE06 missed the measured gap, mostly an edge of absorption, by 0.7 eV on average, and was usually too wide.", "Coordinates of k are in the reciprocal axes of the conventional cell.", "The remaining notes are on the crystal's structure and ground state.", "In our tests on five chlorides and bromides, the gap in r²SCAN with a U was up to 1.5 eV too narrow. We have tested no fluoride, whose gap may be several eV too narrow.", "r²SCAN+U can choose the wrong magnetic order, or give one to a crystal that really has none."], "caution": "The crystal's structure or ground state is in some doubt; see the notes after the results.", "structure": {"cell": {"a": 5.235, "c": 10.658}, "sites": [["Sr", "4e", 0, 0, 0.3346], ["Ni", "2a", 0, 0, 0], ["F", "4f", 0.2742, 0.2742, 0], ["F", "8j", 0.3202, 0.3202, 0.3554]], "relaxed_in": "r²SCAN+U (U = 2.4 eV on Ni)", "starting_structure": "a calculated one from the Alexandria database"}, "values": {"refractive_index_at_long_wavelengths": 1.45, "electronic_permittivity": 2.11, "refractive_index_at_589_nm": 1.46, "refractive_index_at_589_nm_by_polarisation": {"across c": 1.45, "along c": 1.47}, "birefringence_at_long_wavelengths": 0.022, "birefringence_at_589_nm": 0.023, "abbe_number": 85, "onset_of_direct_absorption_at_1_per_μm_eV": 7.89, "onset_above_band_gap_eV": 1.47, "onset_of_direct_absorption_at_10_per_μm_eV": 8.24, "direct_absorption_at_589_nm_per_μm": 0, "efficiency_of_an_ideal_solar_cell_0.5_μm_thick_by_direct_absorption_percent": 0.0}, "ground_state": {"method": "r²SCAN+U", "program": "dft", "energy_above_hull_meV_per_atom": 118, "magnetic_order": "ferromagnetic", "kind_of_order_is_decided_in_this_method": false}, "notes_on_the_results": {"notes": ["Every transition is moved up by 0.99 eV, which makes the least direct gap 6.47 eV, as in HSE06. The band gap in HSE06 is 6.42 eV, and without phonons nothing is absorbed between the two.", "The transition across r²SCAN+U's least direct gap, at a point near k = (0.33, 0.29, 0.5), is forbidden or nearly so: its Kane energy 2|p|²/m is under 0.01 eV. No transition at that point up to 3.0 eV higher has a mean Kane energy of 1 eV.", "Direct absorption that is under 1 per μm, but can still matter in a thick piece, begins at the least direct gap of 6.47 eV.", "The polarisations' onsets lie close together: their spread, from where one reaches 1 per μm to where all do, is 0.01 eV.", "Up to 13 eV, the mean ε₂, smoothed by 0.1 eV, has peaks of 0.80 at 8.4 eV, 1.3 at 9.6 eV, 1.5 at 11.3 eV and 2.0 at 12.1 eV.", "The remaining notes are on the crystal's structure and ground state.", "The magnetic order is undecided, since the lowest states are too close to rank with confidence."]}, "run_times": {"this_property": ["HSE06 single point with band energies (18 atoms, 16 k-points, bands at 5 k-points, spin-polarised): 26 s on 16 vCPUs (AMD EPYC).", "r²SCAN+U single point with independent-particle optics (18 atoms, 128 k-points, 172 bands, k·p interpolation between the k-points, spin-polarised): 3.4 min on 4 vCPUs (AMD EPYC).", "r²SCAN+U single point with independent-particle optics (18 atoms, 128 k-points, 1 k-point for the optics, 67 empty bands, spin-polarised): 93 s on 4 vCPUs (AMD EPYC).", "Together these used 27 vCPU-minutes."]}}